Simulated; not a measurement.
{"formula": "CaIn3", "space_group": "I4/mmm", "property": "orbital make-up of the electronic states", "method": {"name": "r²SCAN, with Löwdin's projections of the states", "program": "our DFT code", "known_error": "In our tests on 61 crystals, our DFT code and VASP agreed within 0.05 eV on a centre and 1 point on a share nine times in ten, but another choice of orbitals often changes a share by 10 to 60% of itself, and typically moves a centre by 0.1 eV, or by 0.3 for an early metal's d and 0.7 for a metal's p."}, "notes": ["Our DFT code projects the states on free atoms' orbitals, made orthogonal by Löwdin's method, and our own script averages over energy, so counts and shares are approximate.", "A shell's centre is the mean energy of the middle 80% of its filled states, over all its element's atoms, and its marks are the means around their 10% and 90% points. Its count includes its share of the bonds, so a formally empty shell has one too.", "Energies are from the Fermi level, and states are counted down to −17 eV. A shell may have gaps between its marks, so its centre is a mean and needn't be a level. Weight in a distant band can pull a mark far out, and the centre too.", "Densities of states are of both spins, and are converged to about 5%, except beside narrow peaks and in dips. Those at the Fermi level are averaged over about 0.1 eV, so beside a steep edge they take in its tail.", "The rest of the states lies in shells that aren't named, such as most elements' outer s, or in no orbital, as between the atoms. Most metals' empty p shells aren't projected on, so their neighbours' counts and shares take in part of that weight.", "The empty d shell of Ca is projected on for the shares, and not for the counts.", "The d shell of Ca is wide enough to take in part of the neighbours' states, so its weight at the Fermi level can be too high.", "These states are calculated without spin–orbit coupling, which would split In 5p."], "structure": {"cell": {"a": 4.624, "c": 9.817}, "sites": [["Ca", "2a", 0, 0, 0], ["In", "2b", 0, 0, 0.5], ["In", "4d", 0, 0.5, 0.25]], "relaxed_in": "r²SCAN", "starting_structure": "a calculated one from the Alexandria database"}, "values": {"filled_shells": {"In 5s": {"electrons_per_atom": 1.3, "centre_eV": -4.93, "lower_mark_eV": -7.9, "upper_mark_eV": -1.4}, "In 5p": {"electrons_per_atom": 2.1, "centre_eV": -2.65, "lower_mark_eV": -6.7, "upper_mark_eV": -0.4}}, "states_at_the_fermi_level_per_eV_per_atom": 0.49, "mean_states_per_eV_per_atom_in_ranges_from_the_fermi_level": {"−1.5 to 0 eV": 0.51, "−0.3 to 0 eV": 0.5, "0 to 0.3 eV": 0.48, "0 to 1.5 eV": 0.45}, "shares_at_the_fermi_level_percent": {"In 5p": 58, "Ca 3d": 24, "In 5s": 14, "the rest": 4}, "states_at_the_fermi_level_per_eV_per_atom_of_its_element": {"Ca 3d": 0.47, "In 5s": 0.09, "In 5p": 0.38}}, "ground_state": {"method": "r²SCAN", "program": "our DFT code", "energy_above_hull_meV_per_atom": 82, "magnetic_order": "none"}, "notes_on_the_results": {"notes": ["Within 1.5 eV of the Fermi level the density of states, per eV and atom and averaged over about 0.1 eV, is highest (0.55) at −0.75 eV. Within 1.5 eV of the Fermi level it is lowest (0.34) at +1.40 eV.", "The remaining notes are on the crystal's structure and ground state.", "Another structure of this formula, one built by analogy with a form of EuIn₃, in space group Pm-3m, lies 52 meV per atom below the crystal."]}, "run_times": {"this_property": ["Our DFT code, r²SCAN single point with density of states, 2 runs (4 atoms, 9×9×9 k-mesh, 16×16×16 k-mesh for the density of states): 43 to 44 s each on 4 vCPUs (Intel Xeon).", "Of these, the runs added for the analysis of the shells (methods run: r²SCAN) used 2.9 vCPU-minutes.", "Of these, the runs added for the analysis of the Fermi level (methods run: r²SCAN) used 2.9 vCPU-minutes.", "A calculation may also rest on runs that weren't added for it."]}}